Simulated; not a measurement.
{"formula": "Ti2Pd2Pt", "space_group": "Cmcm", "property": "relaxed structure and formation energy", "method": {"name": "r²SCAN", "program": "dft", "known_error": "On alloys and other crystals with few anions or none in our tests, it missed measured formation enthalpies by 0.05 eV per atom and volumes by 1.5% on average. Its competing phases and elements may have used any of our builds. Put on one zero, their energies agreed within 0.13 meV per atom in nine of ten, but about one magnetic run in fifty ended in another state."}, "notes": ["A learned potential took the relaxation's first steps, and DFT finished it. No distortion of lower symmetry was looked for, except any that an order of spins or orbitals brings, so the crystal may be unstable against one.", "The values with spin–orbit coupling rest on a further run, with no atom moved. All the others leave it out.", "The hull is built from a list of measured and predicted phases of these elements, in the same method. Most of those were relaxed by a learned potential and then loosely by DFT, which in a few left the potential's cell as it was.", "In our tests the cohesive energies of 22 transition metals missed by 0.4 eV per atom on average, and a compound carries its elements' errors in proportion.", "The states at the Fermi level are averaged over about 0.1 eV.", "The formation energy is relative to ω-Ti (lower in r²SCAN than its usual form), fcc Pd (ferromagnetic in r²SCAN, unlike the real metal; the moments lower that metal by about 10 meV per Pd atom) and fcc Pt.", "Our list of phases has no other structure of this formula, so none was compared."], "structure": {"cell": {"a": 14.222, "b": 4.721, "c": 4.577}, "sites": [["Ti", "8g", 0.1066, 0.2249, 0.25], ["Pd", "8g", 0.1958, 0.7124, 0.25], ["Pt", "4c", 0, 0.6965, 0.25]], "relaxed_in": "r²SCAN", "before_relaxation": {"source": "a calculated one, made by putting other elements into a structure from the Materials Project or the Crystallography Open Database and relaxing it with the learned potential PET-OMat", "space_group": "Cmcm", "cell": {"a": 14.345, "b": 4.72, "c": 4.617}, "sites": [["Ti", "8g", 0.1065, 0.2249, 0.25], ["Pd", "8g", 0.1953, 0.7129, 0.25], ["Pt", "4c", 0, 0.7037, 0.25]]}}, "values": {"formation_energy_eV_per_atom": -0.79, "energy_above_hull_meV_per_atom": 2, "cohesive_energy_eV_per_atom": 5.44, "band_gap_eV": 0.0, "states_at_fermi_level_per_eV_per_atom": 0.6, "unenhanced_sommerfeld_coefficient_mJ_per_K2_per_mol_of_atoms": 1.41, "density_g_per_cm3": 10.89, "volume_Å3_per_atom": 15.36, "magnetic_order": "none", "formation_energy_with_spin_orbit_eV_per_atom": -0.787, "band_gap_with_spin_orbit_eV": 0.0, "states_at_fermi_level_with_spin_orbit_per_eV_per_atom": 0.59, "dimensions_of_bonding": 3, "is_polar": false, "nearest_neighbours_Å": {"Ti–Pd": 2.63, "Ti–Pt": 2.69}, "neighbours": {"Ti": "5 Pd (3 at 2.63, 1 at 2.73 and 1 at 2.81 Å), 4 Pt (1 at 2.69, 2 at 2.77 and 1 at 2.92 Å) and 3 Ti (1 at 3.03 and 2 at 3.12 Å)", "Pd": "5 Ti (3 at 2.63, 1 at 2.73 and 1 at 2.81 Å), 6 Pd (2 at 2.78, 2 at 2.82 and 2 at 3.04 Å) and 1 Pt at 2.79 Å [anticuboctahedron]", "Pt": "8 Ti (2 at 2.69, 4 at 2.77 and 2 at 2.92 Å), 2 Pd at 2.79 Å and 2 Pt at 2.95 Å [anticuboctahedron]"}, "lowest_mixture_of_other_formulas": [{"formula": "TiPd2", "space_group": "Immm", "share_of_atoms": 0.6, "formation_energy_eV_per_atom": -0.649, "structure_is_from": "the Materials Project"}, {"formula": "TiPt", "space_group": "P2_1/m", "share_of_atoms": 0.4, "formation_energy_eV_per_atom": -1.005, "structure_is_by_analogy": true}], "energy_above_that_mixture_meV_per_atom": 2}, "notes_on_the_results": {"notes": ["No lower state came from starting with parallel or opposed spins."]}, "run_times": {"relaxation_and_ground_state": ["The learned potential PET-MAD, first guess at the structure, which DFT may not use (10 atoms): 12 s on 4 vCPUs (Intel Xeon).", "r²SCAN single point, 12 runs: from 10 s (10 atoms, 240 k-points, light settings) to 82 s (20 atoms, 120 k-points, spin-polarised, light settings) on 4 vCPUs, summing to 6.1 min.", "r²SCAN relaxation (10 atoms, 240 k-points, 7 steps): 93 s on 4 vCPUs (AMD EPYC 7R43).", "r²SCAN single point with band energies (10 atoms, 288 k-points, bands at 245 k-points): 69 s on 4 vCPUs (Intel Xeon Platinum 8259CL).", "r²SCAN single point with density of states (10 atoms, 144 k-points, 1,152-point k-mesh for the density of states): 15 s on 16 vCPUs (Intel Xeon).", "r²SCAN+SOC single point with density of states (10 atoms, 144 k-points, 1,152-point k-mesh for the density of states): 4 s on one H100 GPU.", "Together these used 40 vCPU-minutes and 4 s of an H100."]}}